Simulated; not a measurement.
{"formula": "KBO2", "space_group": "R-3c", "property": "relaxed structure and ground state", "method": {"name": "PBEsol", "program": "VASP 6.6.1", "in_general": "The crystal is relaxed with density functional theory in VASP, a plane-wave PAW code, using PBEsol, a GGA functional, with spin. DFT starts from a learned potential's guess (PET-MAD or PET-OMat) where that lies near the starting structure, and from the starting structure too where the guess goes far. A few collinear magnetic orders are tried wherever a moment survives, and the relaxation keeps the starting symmetry unless such an order lowers it. All this is at 0 K, for perfectly ordered crystals, without zero-point energy, spin–orbit coupling, a Hubbard U or long-range dispersion forces. VASP gives the energies, forces and stresses, and our own optimiser moves the atoms and the cell, with the stress corrected for the finite cutoff."}, "values": {"volume_Å3_per_atom": 14.13, "density_g_per_cm3": 2.41, "formation_energy_eV_per_atom": -2.337, "band_gap_eV": 4.2, "least_direct_gap_eV": 4.2, "magnetic_order": "none"}, "structure": {"cell": {"a": 12.719, "c": 7.263}, "sites": [["K", "18e", 0.4401, 0, 0.25], ["B", "18e", 0.1137, 0, 0.25], ["O", "18e", 0.2174, 0, 0.25], ["O", "18e", 0.8909, 0, 0.25]], "relaxed_in": "PBEsol", "starting_structure": "a measured one from the Crystallography Open Database", "before_relaxation": {"space_group": "R-3c", "cell": {"a": 12.76, "c": 7.34}, "sites": [["K", "18e", 0.4387, 0, 0.25], ["B", "18e", 0.1111, 0, 0.25], ["O", "18e", 0.2157, 0, 0.25], ["O", "18e", 0.8916, 0, 0.25]]}}, "measured": ["Measured at an unlisted temperature: a = 12.760 Å and c = 7.340 Å (Schneider and Carpenter, Acta Crystallographica B 26, 1189, 1970; COD 2106433). The relaxed volume is 1.7% smaller. In the measured cell, the relaxed fractional coordinates put every atom within 0.04 Å of its measured place."], "notes_on_the_results": {"notes": ["Relaxed KBO₂: space group R-3c, 24 atoms in the primitive cell, 14.13 Å³ per atom, 2.41 g/cm³", "Neighbours: K has 7 O at 2.75 to 2.83 Å. B has 3 O (1 at 1.32 and 2 at 1.42 Å). O1 has 1 B at 1.32 Å and 5 K (2 at 2.77, 2 at 2.81 and 1 at 2.83 Å). O2 has 2 B at 1.42 Å (124° apart) and 2 K at 2.75 Å. The shortest K–B distance is 3.09 Å and K–K 3.38 Å.", "Formation energy: −2.337 eV per atom, from bcc K (space group Im-3m), α-rhombohedral B (space group R-3m) and O₂ molecules.", "Magnetism: no moments survive from a start with parallel spins.", "Band gap (PBEsol): 4.20 eV, direct, at Γ."]}, "run_times": {"this_calculation": ["VASP, PBEsol single point, 2 runs (24 atoms): 88 s (4×4×4 k-mesh) and 2.0 min (3×3×3 k-mesh, spin-polarised, light settings) on 32 vCPUs (AMD EPYC).", "The learned potential PET-OMat, finite-difference Hessian to precondition DFT's relaxation (24 atoms): 9 s on 4 vCPUs (Intel Xeon).", "VASP, PBEsol relaxation (24 atoms, 3×3×3 k-mesh, 3 steps): 2.4 min on 32 vCPUs (AMD EPYC).", "VASP, PBEsol single point with band energies (24 atoms, 28 k-points, bands at 47 k-points): 2.1 min on 32 vCPUs (AMD EPYC).", "Together these used 4.3 vCPU-hours."]}}